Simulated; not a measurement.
{"formula": "TlV3O8", "space_group": "P2_1/m", "property": "relaxed structure and formation energy", "method": {"name": "r²SCAN", "program": "our DFT code", "known_error": "On oxides and halides in our tests, it missed measured formation enthalpies by 0.07 eV per atom and volumes by 1% on average. Its competing phases and elements may have used any of our builds. Put on one zero, their energies agreed within 0.13 meV per atom in nine of ten, but about one magnetic run in fifty ended in another state."}, "notes": ["The values with spin–orbit coupling rest on a further run, with no atom moved. All the others leave it out. In our tests on six compounds, our DFT code and VASP differed by 0.01 eV per atom on average in the coupling's effect on the formation energy.", "The hull is built from a list of measured and predicted phases of these elements, in the same method. Most of those were relaxed by a learned potential and then loosely by DFT, which in a few left the potential's cell as it was.", "In our tests the cohesive energies of 22 transition metals missed by 0.4 eV per atom on average, and a compound carries its elements' errors in proportion.", "Without spin–orbit coupling, which lowers free atoms of Tl, Pb, Bi and Po, the cohesive energy is too high.", "A label such as V1 counts that element's sites, in the structure's order.", "The formation energy is relative to hcp Tl, bcc V and O₂ molecules.", "The gap in r²SCAN is typically 20 to 30% too narrow, by our tests."], "caution": "Some of these results are doubtful; see the notes after them.", "structure": {"cell": {"a": 5.016, "b": 8.409, "c": 7.85, "beta": 98.09}, "sites": [["Tl", "2e", 0.0274, 0.25, 0.4418], ["V", "2e", 0.0746, 0.25, 0.9291], ["V", "4f", 0.4442, 0.5544, 0.1838], ["O", "2e", 0.4114, 0.25, 0.7454], ["O", "2e", 0.8896, 0.25, 0.0777], ["O", "4f", 0.1207, 0.6005, 0.2262], ["O", "4f", 0.3185, 0.0879, 0.9946], ["O", "4f", 0.4232, 0.5634, 0.6688]], "relaxed_in": "r²SCAN", "before_relaxation": {"source": "a measured one from the Crystallography Open Database", "space_group": "P2_1/m", "cell": {"a": 4.993, "b": 8.423, "c": 7.78, "beta": 96.48}, "sites": [["Tl", "2e", 0.0517, 0.25, 0.4443], ["V", "2e", 0.0826, 0.25, 0.9245], ["V", "4f", 0.4375, 0.554, 0.187], ["O", "2e", 0.4085, 0.25, 0.7402], ["O", "2e", 0.8793, 0.25, 0.0695], ["O", "4f", 0.1146, 0.5996, 0.2377], ["O", "4f", 0.3126, 0.0863, 0.9944], ["O", "4f", 0.434, 0.5664, 0.6664]]}}, "values": {"formation_energy_eV_per_atom": -2.337, "energy_above_hull_meV_per_atom": 0, "cohesive_energy_eV_per_atom": 5.57, "band_gap_eV": 1.98, "gap_is_direct": true, "least_direct_gap_eV": 1.98, "density_g_per_cm3": 4.92, "volume_Å3_per_atom": 13.66, "magnetic_order": "none", "formation_energy_with_spin_orbit_eV_per_atom": -2.321, "band_gap_with_spin_orbit_eV": 1.97, "least_direct_gap_with_spin_orbit_eV": 1.97, "dimensions_of_bonding": 3, "is_polar": false, "nearest_neighbours_Å": {"V–O": 1.59, "Tl–O": 2.79}, "neighbours": {"Tl": "6 O at 2.79 to 3.08 Å [4 more O at 3.39 to 3.46 Å]", "V1": "6 O (1 at 1.59, 4 at 1.86 to 1.92 and 1 at 2.37 Å) [VO₆ octahedron, uneven bonds, angles 71 to 103°]", "V2": "5 O at 1.60 to 1.98 Å [distorted VO₅ square pyramid]", "O1": "3 V (2 at 1.85 and 1 at 2.37 Å, the nearest two 125° apart) and 1 Tl at 2.85 Å", "O2 and O5": "1 V at 1.59 to 1.60 Å and 1 Tl at 2.79 to 2.84 Å (V–O–Tl 131 to 144°)", "O3": "2 V at 1.75 and 1.92 Å (115° apart) and 1 Tl at 3.08 Å", "O4": "3 V (1 at 1.86, 1 at 1.94 and 1 at 1.98 Å)"}, "shortest_distances_of_other_pairs_Å": {"V–V": 3.1, "Tl–V": 3.8}, "lowest_mixture_of_other_formulas": [{"formula": "Tl3V5O14", "space_group": "P31m", "share_of_atoms": 0.611, "formation_energy_eV_per_atom": -2.242, "structure_is_from": "the Materials Project"}, {"formula": "V2O5", "space_group": "P4/n", "share_of_atoms": 0.389, "formation_energy_eV_per_atom": -2.478, "structure_is_from": "our own calculations"}], "energy_above_that_mixture_meV_per_atom": -4}, "measured": ["Measured at an unlisted temperature: a = 4.993 Å, b = 8.423 Å, c = 7.780 Å and β = 96.48° (Acta Crystallographica C 46, 177, 1990; COD 1000255). The relaxed volume is 0.8% larger. In the measured cell, the relaxed fractional coordinates put every atom within 0.13 Å of its measured place.", "Measured: volume 13.55 Å³/atom (diffraction)."], "notes_on_the_results": {"notes": ["DFT reaches this structure both by itself and after a learned potential has taken the relaxation's first steps. No distortion of lower symmetry was looked for, except any that an order of spins or orbitals brings, so the crystal may be unstable against one.", "Through its 6 O, Tl shares a face with 1 V, and corners with 7 V. Through its 6 O, V1 shares a face with 1 Tl, edges with 2 V, and corners with 1 Tl and 4 V (V–O–V 115 to 143°). Through its 5 O, V2 shares edges with 2 V, and corners with 3 Tl and 3 V (V–O–V 115 to 143°).", "The V₂O₅ in the mixture lies 12 meV per atom below a measured form, which is in space group Pmmn (COD 2020756).", "Learned potentials relaxed some other structures of this formula and put them higher, and DFT didn't calculate them, so one may still be lower. The nearest is in space group C2/m, and is estimated to lie about 40 meV per atom higher.", "The relaxed crystal is itself among the listed phases, one from the Materials Project, and the Materials Project or the COD lists a sample in its space group.", "No moments survive from a start with parallel spins.", "The band gap is direct, at the zone-boundary point k = (0.5, 0, −0.5). Here k is in the reciprocal axes of the conventional cell."]}, "run_times": {"relaxation_and_ground_state": ["The learned potential PET-OMat, first guess at the structure, which DFT may not use (24 atoms): 13 s on 4 vCPUs (AMD EPYC).", "Our DFT code, r²SCAN single point, 2 runs (24 atoms, 36 k-points, spin-polarised): 13 s each on 16 vCPUs (AMD EPYC).", "Our DFT code, r²SCAN single point (24 atoms, 20 k-points): 12 s on 4 vCPUs (AMD EPYC).", "Our DFT code, r²SCAN relaxation, 3 runs (24 atoms): from 12 s (20 k-points, 7 steps) to 17 s (144 k-points, 2 steps) on 16 vCPUs (AMD EPYC), summing to 46 s.", "Our DFT code, r²SCAN single point with band energies, 3 runs (24 atoms, 36 k-points): from 10 s (bands at 17 k-points) to 13 s (bands at 92 k-points) on 16 vCPUs (AMD EPYC), summing to 33 s.", "Our DFT code, r²SCAN+SOC single point with band energies (24 atoms, 20 k-points, bands at 12 k-points): 18 s on 16 vCPUs (AMD EPYC).", "Together these used 34 vCPU-minutes."]}}